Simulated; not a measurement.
{"formula": "Cs3Nb2Br9", "space_group": "P6_3/mmc", "property": "altermagnetism and spin splitting", "method": {"name": "r²SCAN+rVV10", "program": "dft", "known_error": "Its classing of a given order agreed with a second analysis for all 137 antiferromagnets in our tests, so it is as sure as the calculated order and structure."}, "notes": ["The remaining notes are on the crystal's structure and ground state.", "Without a U, the gap in r²SCAN+rVV10 of a compound with moments on an open d shell can be several times too narrow.", "r²SCAN+rVV10 can choose the wrong magnetic order, or give one to a crystal that really has none."], "structure": {"cell": {"a": 7.697, "c": 18.062}, "sites": [["Cs", "2b", 0, 0, 0.25], ["Cs", "4f", "1/3", "2/3", 0.0736], ["Nb", "4f", "1/3", "2/3", 0.6754], ["Br", "6h", 0.493, 0.986, 0.25], ["Br", "12k", 0.1728, 0.3456, 0.5929]], "relaxed_in": "r²SCAN+rVV10", "starting_structure": "a calculated one from the Materials Cloud three-dimensional crystals database, as copied in the data set Massive Atomic Diversity"}, "values": {"is_altermagnet": false, "largest_spin_moment_within_a_sphere_μB": 0.6, "best_other_order_less_best_altermagnet_meV_per_magnetic_atom": -175}, "ground_state": {"method": "r²SCAN+rVV10", "program": "dft", "energy_above_hull_meV_per_atom": 0, "magnetic_order": "antiferromagnetic"}, "notes_on_the_results": {"notes": ["In the calculated order, spins are parallel out to 2.70 Å, and opposed in 2/3 of the Nb–Nb pairs at 7.70 Å and in 1/3 at 7.74 Å. The real crystal's pattern can be another.", "It isn't an altermagnet, since a translation takes one spin's atoms to the other's, which makes the two spins' bands the same at every k-point. Of the orders that were searched, the best altermagnet lies 175 meV per Nb higher. That compares the best order of each sort on the structure and k-points of the search's rougher runs, and so leaves out what each gains by relaxing."]}}